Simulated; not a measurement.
{"property": "core-level binding energies and their shifts (XPS)", "surface": "hydroxylated monoclinic ZrO₂(-111), with 4.5 bridging OH per nm²", "species": "What this step leaves on the surface.", "step": "Surface group's replacement, on hydroxylated monoclinic ZrO₂(-111), with 4.5 bridging OH per nm²: EtSH replaces a surface OH with SEt, releasing H₂O", "equation": "OH* + EtSH → SEt* + H₂O", "notation": "A star marks what is bound to the surface.", "molecules": ["EtSH, ethanethiol", "H₂O, water"], "structure_from": "r²SCAN+rVV10 in our DFT code relaxed it, after a search with a learned potential. In that functional the step's energy is -0.20 eV, where a negative one is downhill. That doesn't show that the step occurs, and the product may have lower forms.", "series": ["Core levels after a step on several surfaces: EtSH replaces a surface OH with SEt, releasing H₂O, changing the surface", "Core levels after a step on hydroxylated monoclinic ZrO₂(-111), with 4.5 bridging OH per nm²: HY replaces a surface OH with Y, releasing H₂O, changing the molecule HY"], "slab": "The slab was cut from the bulk crystal, with 3 trilayers, of which the lowest is held. Water was split on it, at places that were sought with the learned potential PET-MAD and ranked in r²SCAN+rVV10. Its back has the same ending, which is held too. Here its cell has 77 O, 36 Zr, 16 H, 2 C and S in all, on 1.33 nm², which makes 0.75 of the added species per nm². Every OH bridges two Zr, whereas half of those on the like face of HfO₂ are terminal, so the two differ in their sites as well as their cation.", "definition": "A binding energy is the energy that takes one electron out of that atom's core shell, with the other electrons relaxed and the nuclei held, as in the main line of an X-ray photoelectron spectrum (XPS). It counts from the clean face's vacuum level, with the substrate's own lines held where they are on the clean face, as spectra are aligned in practice. A measured spectrum counts from the sample's Fermi level, and so lies several eV lower, so it's the distances between the lines here, the substrate's included, that compare with one. A shift is this line less the other, so that a positive one is a higher binding energy. Its initial-state part is the change in the depth of the shell's Kohn–Sham level without a hole, and its final-state part is the rest, which is negative where the hole is better screened. Satellites, multiplets and vibrations are left out.", "method": "Plane-wave PAW DFT in VASP 6.6.1, in r²SCAN, HSE06 and PBEsol, all on that one structure, with a cutoff of 450 eV, real-space projectors, Gaussian smearing of 0.05 eV, the Γ point, and the Coulomb kernel cut off across the vacuum. The PAW files are O, Zr_sv, H, C and S_GW. Each energy is the difference of two self-consistent total energies, with and without the hole (ΔSCF). The hole is spherical and has no spin, and the rest of the core is frozen. The runs have no spin. The electron leaves the slab. Our own classical correction turns the thin slab, with a hole in every cell, into a thick solid with one hole. It treats the hole as a charge in a layered dielectric (after Komsa and Pasquarello, Phys. Rev. Lett. 110, 095505, 2013), whose permittivity is the slab's own answer to a field in r²SCAN. With a hole the bands' fillings are held, with few or no empty bands, so VASP's warnings of too few bands and of their order are expected. The energy is minimised until a step gains under 3 meV, or for at most 16 steps (twice, if those still gain over 30), in PBEsol from the ground state's orbitals, and then in each other functional from the last one's. That aims at the state which grows out of the ground state, though where the hole pulls an empty level down, electrons can drift into it. Charges are Bader's, from critic2, and count the hole's own. They're only a rough guide to a shift, since a hole makes its atom's basin swell, and the border between two atoms of one element moves easily. So a species' gain of Bader electrons overstates what the hole draws from the slab, most of all where its atom is bonded to the surface. A bond here is a distance within about 0.4 Å of the sum of two covalent radii.", "scale": "The calculation gives only differences, so each functional is made to match one measured line of each element, which no shift depends on: S 2p3/2 at 170.2 eV in H2S gas (as given by Jolly, 1980); C 1s at 290.84 eV in CH4 gas (as given by Wang and Chong, 2025); Zr 3d5/2 at 178.8 eV from the Fermi level in zirconium (as given by the X-Ray Data Booklet), with HSE06 made to match r²SCAN on ZrCl4 gas instead; O 1s at 539.9 eV in H2O gas (as given by Ozaki et al., 2016). ", "known_errors": "Our lab check was on OH, water and small molecules on oxides, half of them on TiO₂. r²SCAN missed 14 measured shifts between two lines of one element in one sample by 0.30 eV on average, or 11% of their mean size (HSE06 by 0.31 eV and PBEsol by 0.29 eV), and by 1.1 at most, and had the right sign in 14 of the 14 of 0.2 eV or more. It missed 4 distances between lines of unlike elements by 0.34 eV on average, or 0.16% (HSE06 by 0.26 eV and PBEsol by 0.53 eV), and by 0.5 at most. That met our own marks. It had no case like this one, with such a species on this sort of substrate, so these values' errors may be larger. A transition metal's own line in a compound is less sure: r²SCAN missed 6 measured shifts of Ti, Cr, Fe and Co between gases by 0.45 eV on average, or 18% (HSE06 by 0.30 eV). The scale of Zr is set in a metallic crystal, and carries over to other materials less well. On such scales r²SCAN's binding energies of gases were off from measurements by -0.1 to +0.1 eV for Sn, -1.2 to -0.3 eV for Ti, -1.1 to -0.3 eV for Cr, +0.3 to +0.4 eV for Fe and +0.2 to +0.9 eV for Co (at most 0.3%), and no other element was tested. A distance between such a line and another element's has that error too, and shifts between like compounds should be surer. On the molecules by which we chose the PAW files, r²SCAN's shifts differed on average from those of all-electron PySCF, whose whole core relaxes, by 0.29 eV for S (6%; 6 molecules; 0.05 eV in the final-state part alone), 0.05 eV for C (1%; 10 molecules; 0.03 eV in the final-state part alone), 0.05 eV for Zr (2%; 4 molecules; 0.05 eV in the final-state part alone) and 0.03 eV for O (2%; 8 molecules; 0.05 eV in the final-state part alone). In tests on a few insulators and semiconductors, a line moved by 0.03 eV on average and 0.16 at most with the holes twice as far apart, at the same coverage (21 holes, in PBEsol); by 0.03 eV on average and 0.10 at most with a thicker slab (9 holes, in PBEsol); by 0.01 eV on average and 0.08 at most with a finer k-mesh (15 holes, in PBEsol); by 0.03 eV on average and 0.13 at most with a cutoff of 600 eV and exact projectors (9 holes, in r²SCAN). Between our thin slabs of one compound, the distance of the substrate's own lines from each other varies by up to about 0.4 eV (0.7 in SrTiO₃). No shift of a surface species from a free molecule was checked against measurements, and such a one also has the error of the face's vacuum level. The lines are for this coverage, and include the field of the species in the other cells. In three PBEsol tests outside metals, a quarter of the coverage moved a line by 0.14 to 0.37 eV, or 14 to 27% of the species' change to the vacuum level. A line also depends on its structure: bonds 0.02 Å shorter moved one molecule's Hf 4f by 0.22 eV.", "substrate": {"about": "Its own lines are of a hole on one atom near the clean slab's middle, which is only 5 Å under its outermost atoms, moved by their initial-state shifts to the mean of that element's atoms there.", "binding_energy_eV": {"Zr 3d5/2": {"r²SCAN": 186.1, "HSE06": 186.12, "PBEsol": 185.78}, "O 1s": {"r²SCAN": 534.66, "HSE06": 534.63, "PBEsol": 534.83}}, "standard_deviation_of_those_atoms'_levels_in_r²SCAN_eV": {"Zr": 0.05, "O": 0.22}, "electronic_permittivity_in_the_slab's_middle_in_r²SCAN": 4.9, "change_of_the_vacuum_level_from_the_clean_face's_in_r²SCAN_eV": 0.05}, "lines": [{"line": "S 2p3/2", "atom": "S1", "which_is": "S in C2H5S, bonded to C, and to 2 Zr of the surface", "atoms_like_it_with_itself": 1, "bond_lengths_ang": {"C": [1.83], "surface Zr": [2.67, 2.81]}, "height_over_the_clean_face's_outermost_heavy_atom_ang": 0.6, "binding_energy_eV": {"r²SCAN": 166.02, "HSE06": 166.07, "PBEsol": 166.16}, "shifts": [{"from": "free EtSH's S bonded to H and C", "eV": {"r²SCAN": -3.16, "HSE06": -3.12, "PBEsol": -3.06}, "initial-state_part_in_r²SCAN_eV": -0.8, "final-state_part_in_r²SCAN_eV": -2.36}], "in_r²SCAN": {"bader_charge_without_and_with_the_hole_e": [-0.61, -0.36], "species'_gain_of_bader_electrons_with_the_hole": 0.34, "correction_for_the_hole's_images_already_included_eV": 2.46}}, {"line": "C 1s", "atom": "C2", "which_is": "C in C2H5S, bonded to 2 H, C and S", "atoms_like_it_with_itself": 1, "bond_lengths_ang": {"H": [1.09, 1.09], "C": [1.52], "S": [1.83]}, "height_over_the_clean_face's_outermost_heavy_atom_ang": 1.7, "binding_energy_eV": {"r²SCAN": 289.35, "HSE06": 289.38, "PBEsol": 289.37}, "shifts": [{"from": "free EtSH's C bonded to 2 H, C and S", "eV": {"r²SCAN": -2.19, "HSE06": -2.17, "PBEsol": -2.21}, "initial-state_part_in_r²SCAN_eV": -0.59, "final-state_part_in_r²SCAN_eV": -1.6}], "in_r²SCAN": {"bader_charge_without_and_with_the_hole_e": [-0.1, -1.09], "species'_gain_of_bader_electrons_with_the_hole": 0.25, "correction_for_the_hole's_images_already_included_eV": 2.63}}, {"line": "C 1s", "atom": "C3", "which_is": "C in C2H5S, bonded to 3 H and C", "atoms_like_it_with_itself": 1, "bond_lengths_ang": {"H": [1.09, 1.09, 1.09], "C": [1.52]}, "height_over_the_clean_face's_outermost_heavy_atom_ang": 1.7, "binding_energy_eV": {"r²SCAN": 289.22, "HSE06": 289.24, "PBEsol": 289.2}, "shifts": [{"from": "free EtSH's C bonded to 3 H and C", "eV": {"r²SCAN": -1.69, "HSE06": -1.67, "PBEsol": -1.72}, "initial-state_part_in_r²SCAN_eV": -0.3, "final-state_part_in_r²SCAN_eV": -1.39}], "in_r²SCAN": {"bader_charge_without_and_with_the_hole_e": [0.02, -1.09], "species'_gain_of_bader_electrons_with_the_hole": 0.17, "correction_for_the_hole's_images_already_included_eV": 2.67}}, {"line": "Zr 3d5/2", "atom": "Zr4", "which_is": "surface Zr bonded to 6 O, and to S of the species", "atoms_like_it_with_itself": 2, "bond_lengths_ang": {"O": [2.08, 2.14, 2.15, 2.19, 2.2, 2.26], "species S": [2.67]}, "height_over_the_clean_face's_outermost_heavy_atom_ang": -1.7, "binding_energy_eV": {"r²SCAN": 185.99, "HSE06": 186.01, "PBEsol": 185.68}, "shifts": [{"from": "the substrate's own line", "eV": {"r²SCAN": -0.11, "HSE06": -0.11, "PBEsol": -0.1}, "initial-state_part_in_r²SCAN_eV": -0.01, "final-state_part_in_r²SCAN_eV": -0.1}], "in_r²SCAN": {"bader_charge_without_and_with_the_hole_e": [2.58, 2.57], "range_of_the_like_atoms'_initial-state_shifts_from_this_one_eV": [0.0, 0.28], "correction_for_the_hole's_images_already_included_eV": 2.26}}], "agreement_of_the_functionals": {"shifts_whose_sign_they_agree_on": 4, "shifts_whose_sign_they_disagree_on": 0, "their_mean_span": "0.05 eV, or 3% of the shifts' mean size"}, "clean_face's_top_atoms'_binding_energies_in_r²SCAN_eV": ["Zr bonded to 7 O, 1.2 Å deep: 186.55", "Zr bonded to 6 O, 1.7 Å deep: 185.88", "Zr bonded to 7 O, 2.0 Å deep: 186.24"], "structure": {"about": "In Å, with z along the outward normal. The atoms with lines are numbered, and the rest of the species and the slab's nearest atoms follow.", "cell_ang": [[11.97, 0.0, 0.0], [-4.981, 11.115, 0.0], [0.0, 0.0, 23.0]], "atoms": ["S1 0.00 0.00 0.00", "C2 -0.89 1.20 1.05", "C3 -2.40 0.97 1.08", "Zr4 -0.99 -0.77 -2.36", "H -2.86 1.60 1.84", "H -2.83 1.26 0.12", "H -2.64 -0.07 1.30", "H -0.66 2.20 0.71", "H -0.47 1.08 2.05", "O -2.92 -1.36 -1.86", "O -0.64 -2.79 -2.99", "O -2.14 1.04 -2.37", "O 1.10 -1.29 -1.91", "O 0.25 0.83 -3.22", "O -1.43 -0.83 -4.57", "H -1.52 4.14 -0.41", "O -2.03 3.49 -0.91", "O 0.92 2.64 -1.54", "Zr 1.95 0.75 -1.88", "Zr -4.13 0.43 -2.28", "O -4.54 2.40 -1.87", "Zr -0.89 2.65 -2.62", "Zr -0.30 -2.67 -5.09", "H -2.16 -3.34 -0.38", "Zr -0.11 0.72 -5.40", "O 1.02 -1.10 -5.24", "Zr 1.52 -3.26 -2.29"]}, "run_times": ["the ground state of a slab in VASP, in PBEsol and then r²SCAN and then HSE06, with its answer to a field (132 atoms): 3,156 s on 16 vCPUs (AMD EPYC).", "a core hole of a slab in VASP, in PBEsol and then r²SCAN and then HSE06, 4 runs (132 atoms): 1,780 to 2,594 s each on 16 vCPUs (AMD EPYC, Intel Xeon)."]}